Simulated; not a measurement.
{"formula": "Rb2TlNpBr6", "space_group": "P2_1/c", "property": "relaxed structure and formation energy", "method": {"name": "r²SCAN+rVV10", "program": "dft", "known_error": "On compounds of Pa to Cm in our tests, with or without rVV10, it missed over 50 measured formation enthalpies by 0.07 to 0.08 eV per atom and 147 volumes by 2.2% on average."}, "notes": ["A learned potential took the relaxation's first steps, and DFT finished it. No distortion of lower symmetry was looked for, except any that an order of spins or orbitals brings, so the crystal may be unstable against one.", "The values with spin–orbit coupling rest on a further run, with no atom moved and the spins started along c. All the others leave it out. With Pa to Cm we haven't tested the coupling's effect on the formation energy against measurement, and it can differ much between functionals and between programs.", "The hull is built from a list of measured and predicted phases of these elements, in the same method. Most of those were relaxed by a learned potential and then loosely by DFT, which in a few left the potential's cell as it was.", "In our tests the cohesive energies of Th to Cm missed by up to 1 eV per atom.", "Without spin–orbit coupling, which lowers free atoms of Tl, Pb, Bi and Po, the cohesive energy is too high.", "A label such as Br1 counts that element's sites, in the structure's order.", "The formation energy is relative to bcc Rb, hcp Tl, α-Np and solid Br₂.", "Our list of phases has no other structure of this formula, so none was compared.", "A partly filled 5f shell has several states in r²SCAN, and a calculation can end in one that is up to 0.1 eV per atom above the lowest, with another gap and another ranking of the magnetic orders.", "The moments on neptunium are the spins alone, without the orbital moment, which opposes the spin and is usually as large or larger. The real moments on neptunium, and their order, may be quite different, or they may vanish.", "Neptunium has no stable isotope, so this crystal is radioactive.", "With spin–orbit coupling a gap in r²SCAN+rVV10 is usually too narrow, so it needn't be nearer the real one than the gap without.", "r²SCAN+rVV10 can choose the wrong magnetic order, or give one to a crystal that really has none."], "caution": "Some of these results are doubtful; see the notes after them.", "structure": {"cell": {"a": 7.646, "b": 8.715, "c": 13.314, "beta": 121.83}, "sites": [["Rb", "4e", 0.2042, 0.0952, 0.7495], ["Tl", "2a", 0, 0, 0], ["Np", "2d", 0.5, 0, 0.5], ["Br", "4e", 0.1337, 0.1688, 0.4456], ["Br", "4e", 0.2808, 0.7101, 0.4347], ["Br", "4e", 0.3963, 0.0515, 0.2609]], "relaxed_in": "r²SCAN+rVV10", "before_relaxation": {"source": "a calculated one from the Alexandria database", "space_group": "P2_1/c", "cell": {"a": 8.093, "b": 8.681, "c": 14.113, "beta": 124.24}, "sites": [["Rb", "4e", 0.2193, 0.0778, 0.749], ["Tl", "2a", 0, 0, 0], ["Np", "2d", 0.5, 0, 0.5], ["Br", "4e", 0.1542, 0.1812, 0.4419], ["Br", "4e", 0.2662, 0.7183, 0.4357], ["Br", "4e", 0.3898, 0.0475, 0.268]]}}, "values": {"formation_energy_eV_per_atom": -1.764, "energy_above_hull_meV_per_atom": 44, "cohesive_energy_eV_per_atom": 3.55, "band_gap_eV": 1.88, "gap_is_direct": false, "least_direct_gap_eV": 1.9, "density_g_per_cm3": 4.81, "volume_Å3_per_atom": 37.68, "magnetic_order": "ferromagnetic", "kind_of_order_is_decided_in_this_method": false, "net_moment_μB_per_formula_unit": 4.0, "formation_energy_with_spin_orbit_eV_per_atom": -1.721, "band_gap_with_spin_orbit_eV": 1.71, "dimensions_of_bonding": 3, "is_polar": false, "nearest_neighbours_Å": {"Np–Br": 2.88, "Tl–Br": 3.22, "Rb–Br": 3.38}, "neighbours": {"Rb": "8 Br at 3.38 to 4.09 Å [1 more Br at 4.70 Å]", "Tl": "6 Br (2 at 3.22 and 4 at 3.27 Å) [TlBr₆ octahedron, angles 84 to 96°]", "Np": "6 Br (2 at 2.88 and 4 at 2.90 Å) [NpBr₆ octahedron]", "Br1": "1 Np at 2.90 Å, 1 Tl at 3.27 Å and 3 Rb (1 at 3.41, 1 at 3.58 and 1 at 3.84 Å)", "Br2": "1 Np at 2.90 Å, 1 Tl at 3.27 Å and 3 Rb (1 at 3.46, 1 at 3.61 and 1 at 4.09 Å)", "Br3": "1 Np at 2.88 Å, 1 Tl at 3.22 Å and 2 Rb at 3.38 Å"}, "lowest_mixture_of_other_formulas": [{"formula": "Rb2NpBr5", "space_group": "Pnma", "share_of_atoms": 0.8, "formation_energy_eV_per_atom": -2.021, "structure_is_by_analogy": true}, {"formula": "TlBr", "space_group": "Pm-3m", "share_of_atoms": 0.2, "formation_energy_eV_per_atom": -0.954, "structure_is_from": "the Materials Project"}], "energy_above_that_mixture_meV_per_atom": 44}, "notes_on_the_results": {"notes": ["Through its 6 Br, Tl shares corners with 6 Np. Through its 6 Br, Np shares corners with 6 Tl. That count leaves out Rb.", "The magnetic order is undecided, since the lowest states are too close to rank with confidence. The spins lie 7.6 Å or more apart and hardly couple, so they would be paramagnetic at all but the lowest temperatures.", "The band gap is indirect, from the zone-boundary point k = (0, 0.5, 0.5) to the zone-boundary point k = (0.5, 0.5, −0.5). Both edges of the gap belong to the majority spin. The least direct gap within one spin lies at the zone-boundary point k = (0, 0.5, 0.5). r²SCAN puts the filled 5f levels of neptunium too high and the empty ones too low, so the real gap may be much wider than r²SCAN's, as it was by 1.5 to 2 eV in our tests of three dioxides. Here k is in the reciprocal axes of the conventional cell."]}, "run_times": {"relaxation_and_ground_state": ["The learned potential PET-OMat, first guess at the structure, which DFT may not use (20 atoms): 11 s on 4 vCPUs (AMD EPYC).", "r²SCAN+rVV10 single point, 10 runs (spin-polarised): from 27 s (20 atoms, 12 k-points, light settings) to 10 min (40 atoms, 8 k-points, light settings) on 16 vCPUs (Intel Xeon), summing to 26 min.", "r²SCAN+rVV10 relaxation, 4 runs (20 atoms, spin-polarised): from 2.5 min (12 k-points, 2 steps) to 8.5 min (12 k-points, 13 steps) on 16 vCPUs (Intel Xeon), summing to 23 min.", "r²SCAN+rVV10 single point with band energies, 4 runs (20 atoms, spin-polarised): from 78 s (12 k-points, bands at 15 k-points) to 3.9 min (60 k-points, bands at 62 k-points) on 16 vCPUs (Intel Xeon), summing to 12 min.", "r²SCAN+rVV10+SOC single point with band energies, 2 runs (20 atoms, 12 k-points): 16 min (bands at 15 k-points) and 75 min (with a search for the band edges over many further k-points) on 16 vCPUs (Intel Xeon).", "Together these used 40 vCPU-hours."]}}